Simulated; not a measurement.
{"series": "Responses to fields and strains: Al0.67Sc0.33N with 8 X on cation sites, in a cell of 48 formula units, as a film at -2% strain", "what_changes": "the element X", "about": "These values are gathered from the members' own records, and the series may have further members that aren't given here. A pair of members is compared in the methods that have both. The methods disagree on it if two put it in opposite orders, each by more than any stated margin, and it's otherwise too close to tell if one is within that margin. Signs are counted likewise. A percentage is null where the mean size is within the margin. Agreement between methods doesn't show that they're right.", "quantities": [{"quantity": "the wurtzite phase's static permittivity along c", "methods_and_checks": ["DFT, for one domain at 0 K, from structures that the learned potential PET-MAD proposed. Each functional has its own relaxations. Against measurements, the static permittivity of stress-free cells in r²SCAN+rVV10 had errors of −35 to +15% (9 values) in AlN and its alloys."], "members": [{"member": "B", "r²SCAN+rVV10": 15.5, "r²SCAN": 15.66, "PBEsol": 16.77, "LDA": 16.19}, {"member": "Y", "r²SCAN+rVV10": 13.98, "r²SCAN": 13.95, "PBEsol": 15.01, "LDA": 14.88}, {"member": "La", "r²SCAN+rVV10": 16.08, "r²SCAN": 16.12, "PBEsol": 17.5, "LDA": 16.81}, {"member": "Ga", "r²SCAN+rVV10": 11.73, "r²SCAN": 11.77, "PBEsol": 12.44, "LDA": 12.21}], "agreement": {"margin": 0.05, "all methods": {"on_each_member's_sign": {"agree": 4, "disagree": 0}, "on_each_pair's_order": {"agree": 6, "disagree": 0}}, "r²SCAN against r²SCAN+rVV10": {"on_each_member's_sign": {"agree": 4, "disagree": 0}, "on_each_pair's_order": {"agree": 6, "disagree": 0}, "mean_difference": 0.0525, "mean_absolute_difference_as_percent_of_the_mean_size": 0.5, "mean_absolute_difference_in_changes_between_members_as_percent_of_their_mean_size": 3.9}, "PBEsol against r²SCAN+rVV10": {"on_each_member's_sign": {"agree": 4, "disagree": 0}, "on_each_pair's_order": {"agree": 6, "disagree": 0}, "mean_difference": 1.11, "mean_absolute_difference_as_percent_of_the_mean_size": 7.7, "mean_absolute_difference_in_changes_between_members_as_percent_of_their_mean_size": 16.3}, "LDA against r²SCAN+rVV10": {"on_each_member's_sign": {"agree": 4, "disagree": 0}, "on_each_pair's_order": {"agree": 6, "disagree": 0}, "mean_difference": 0.7, "mean_absolute_difference_as_percent_of_the_mean_size": 4.9, "mean_absolute_difference_in_changes_between_members_as_percent_of_their_mean_size": 8.9}}}, {"quantity": "the wurtzite phase's e33, in C/m²", "methods_and_checks": ["DFT, for one domain at 0 K, from structures that the learned potential PET-MAD proposed. Each functional has its own relaxations. Against measurements, the constants e of stress-free cells in r²SCAN+rVV10 had errors of −13 to +24% (14 values) in AlN and its alloys."], "members": [{"member": "B", "r²SCAN+rVV10": 1.77, "r²SCAN": 1.62, "PBEsol": 1.92, "LDA": 2.13}, {"member": "Y", "r²SCAN+rVV10": 2.32, "r²SCAN": 2.2, "PBEsol": 2.49, "LDA": 2.66}, {"member": "La", "r²SCAN+rVV10": 1.65, "r²SCAN": 1.56, "PBEsol": 2.13, "LDA": 1.9}, {"member": "Ga", "r²SCAN+rVV10": 1.63, "r²SCAN": 1.54, "PBEsol": 1.66, "LDA": 1.79}], "agreement": {"margin": 0.015, "all methods": {"on_each_member's_sign": {"agree": 4, "disagree": 0}, "on_each_pair's_order": {"agree": 5, "disagree": 1}}, "r²SCAN against r²SCAN+rVV10": {"on_each_member's_sign": {"agree": 4, "disagree": 0}, "on_each_pair's_order": {"agree": 6, "disagree": 0}, "mean_difference": -0.112, "mean_absolute_difference_as_percent_of_the_mean_size": 6.1, "mean_absolute_difference_in_changes_between_members_as_percent_of_their_mean_size": 9.6}, "PBEsol against r²SCAN+rVV10": {"on_each_member's_sign": {"agree": 4, "disagree": 0}, "on_each_pair's_order": {"agree": 5, "disagree": 1}, "mean_difference": 0.208, "mean_absolute_difference_as_percent_of_the_mean_size": 11.3, "mean_absolute_difference_in_changes_between_members_as_percent_of_their_mean_size": 62.6}, "LDA against r²SCAN+rVV10": {"on_each_member's_sign": {"agree": 4, "disagree": 0}, "on_each_pair's_order": {"agree": 6, "disagree": 0}, "mean_difference": 0.278, "mean_absolute_difference_as_percent_of_the_mean_size": 15.1, "mean_absolute_difference_in_changes_between_members_as_percent_of_their_mean_size": 31.5}}}, {"quantity": "the wurtzite phase's d33 with its plane clamped, in pm/V", "methods_and_checks": ["DFT, for one domain at 0 K, from structures that the learned potential PET-MAD proposed. Each functional has its own relaxations. Against measurements, the constants d of stress-free cells in r²SCAN+rVV10 had errors of −22 to +28% (9 values) in AlN and its alloys."], "members": [{"member": "B", "r²SCAN+rVV10": 7.13, "r²SCAN": 6.56, "PBEsol": 8.57, "LDA": 9.16}, {"member": "Y", "r²SCAN+rVV10": 11.65, "r²SCAN": 10.95, "PBEsol": 14.06, "LDA": 14.7}, {"member": "La", "r²SCAN+rVV10": 7.46, "r²SCAN": 6.99, "PBEsol": 10.99, "LDA": 9.22}, {"member": "Ga", "r²SCAN+rVV10": 6.02, "r²SCAN": 5.65, "PBEsol": 6.61, "LDA": 6.94}], "agreement": {"margin": 0.05, "all methods": {"on_each_member's_sign": {"agree": 4, "disagree": 0}, "on_each_pair's_order": {"agree": 6, "disagree": 0}}, "r²SCAN against r²SCAN+rVV10": {"on_each_member's_sign": {"agree": 4, "disagree": 0}, "on_each_pair's_order": {"agree": 6, "disagree": 0}, "mean_difference": -0.528, "mean_absolute_difference_as_percent_of_the_mean_size": 6.5, "mean_absolute_difference_in_changes_between_members_as_percent_of_their_mean_size": 6.3}, "PBEsol against r²SCAN+rVV10": {"on_each_member's_sign": {"agree": 4, "disagree": 0}, "on_each_pair's_order": {"agree": 6, "disagree": 0}, "mean_difference": 1.99, "mean_absolute_difference_as_percent_of_the_mean_size": 24.7, "mean_absolute_difference_in_changes_between_members_as_percent_of_their_mean_size": 56.9}, "LDA against r²SCAN+rVV10": {"on_each_member's_sign": {"agree": 4, "disagree": 0}, "on_each_pair's_order": {"agree": 6, "disagree": 0}, "mean_difference": 1.94, "mean_absolute_difference_as_percent_of_the_mean_size": 24.1, "mean_absolute_difference_in_changes_between_members_as_percent_of_their_mean_size": 38.7}}}, {"quantity": "the wurtzite phase's thickness coupling kt², in %", "methods_and_checks": ["DFT, for one domain at 0 K, from structures that the learned potential PET-MAD proposed. Each functional has its own relaxations. Against measurements, the coupling of stress-free cells in r²SCAN+rVV10 had errors of −4 to +94% (7 values) in AlN and its alloys."], "members": [{"member": "B", "r²SCAN+rVV10": 8.4, "r²SCAN": 7.1, "PBEsol": 10.0, "LDA": 12.0}, {"member": "Y", "r²SCAN+rVV10": 17.9, "r²SCAN": 16.3, "PBEsol": 20.9, "LDA": 22.9}, {"member": "La", "r²SCAN+rVV10": 7.9, "r²SCAN": 7.1, "PBEsol": 13.1, "LDA": 10.6}, {"member": "Ga", "r²SCAN+rVV10": 8.6, "r²SCAN": 7.7, "PBEsol": 9.1, "LDA": 10.3}], "agreement": {"margin": 0.15, "all methods": {"on_each_member's_sign": {"agree": 4, "disagree": 0}, "on_each_pair's_order": {"agree": 3, "disagree": 3}}, "r²SCAN against r²SCAN+rVV10": {"on_each_member's_sign": {"agree": 4, "disagree": 0}, "on_each_pair's_order": {"agree": 5, "disagree": 0, "too_close_to_tell": 1}, "mean_difference": -1.15, "mean_absolute_difference_as_percent_of_the_mean_size": 10.7, "mean_absolute_difference_in_changes_between_members_as_percent_of_their_mean_size": 9.3}, "PBEsol against r²SCAN+rVV10": {"on_each_member's_sign": {"agree": 4, "disagree": 0}, "on_each_pair's_order": {"agree": 3, "disagree": 3}, "mean_difference": 2.57, "mean_absolute_difference_as_percent_of_the_mean_size": 24.1, "mean_absolute_difference_in_changes_between_members_as_percent_of_their_mean_size": 51.3}, "LDA against r²SCAN+rVV10": {"on_each_member's_sign": {"agree": 4, "disagree": 0}, "on_each_pair's_order": {"agree": 4, "disagree": 2}, "mean_difference": 3.25, "mean_absolute_difference_as_percent_of_the_mean_size": 30.4, "mean_absolute_difference_in_changes_between_members_as_percent_of_their_mean_size": 35.8}}}, {"quantity": "the wurtzite phase's C33, in GPa", "methods_and_checks": ["DFT, for one domain at 0 K, from structures that the learned potential PET-MAD proposed. Each functional has its own relaxations. Against measurements, the stiffness of stress-free cells in r²SCAN+rVV10 had errors of −16 to +14% (19 values) in AlN and its alloys."], "members": [{"member": "B", "r²SCAN+rVV10": 248.0, "r²SCAN": 247.0, "PBEsol": 225.0, "LDA": 232.0}, {"member": "Y", "r²SCAN+rVV10": 199.0, "r²SCAN": 201.0, "PBEsol": 177.0, "LDA": 181.0}, {"member": "La", "r²SCAN+rVV10": 221.0, "r²SCAN": 223.0, "PBEsol": 194.0, "LDA": 207.0}, {"member": "Ga", "r²SCAN+rVV10": 271.0, "r²SCAN": 273.0, "PBEsol": 252.0, "LDA": 258.0}], "agreement": {"margin": 1.5, "all methods": {"on_each_member's_sign": {"agree": 4, "disagree": 0}, "on_each_pair's_order": {"agree": 6, "disagree": 0}}, "r²SCAN against r²SCAN+rVV10": {"on_each_member's_sign": {"agree": 4, "disagree": 0}, "on_each_pair's_order": {"agree": 6, "disagree": 0}, "mean_difference": 1.25, "mean_absolute_difference_as_percent_of_the_mean_size": 0.7, "mean_absolute_difference_in_changes_between_members_as_percent_of_their_mean_size": 3.7}, "PBEsol against r²SCAN+rVV10": {"on_each_member's_sign": {"agree": 4, "disagree": 0}, "on_each_pair's_order": {"agree": 6, "disagree": 0}, "mean_difference": -22.8, "mean_absolute_difference_as_percent_of_the_mean_size": 9.7, "mean_absolute_difference_in_changes_between_members_as_percent_of_their_mean_size": 10.3}, "LDA against r²SCAN+rVV10": {"on_each_member's_sign": {"agree": 4, "disagree": 0}, "on_each_pair's_order": {"agree": 6, "disagree": 0}, "mean_difference": -15.2, "mean_absolute_difference_as_percent_of_the_mean_size": 6.5, "mean_absolute_difference_in_changes_between_members_as_percent_of_their_mean_size": 7.0}}}]}